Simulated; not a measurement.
{"formula": "BeAl2SiN4", "space_group": "I-42m", "property": "Seebeck coefficient against doping and temperature", "of": {"carriers": "holes"}, "method": {"name": "Boltzmann equation at a constant relaxation time, on r²SCAN's bands with spin–orbit coupling", "program": "The DFT code and BoltzTraP2 26.3.1", "known_error": "In our only tests with gaps over 1 eV in r²SCAN, on three oxides and TiCoSb, whose gaps reach 2.2 eV, it fell short of all 14 measured coefficients, typically by a third."}, "notes": ["BoltzTraP2 interpolated the bands from 477 k-points that symmetry leaves distinct, and misses further points near the edges by about 1 meV.", "Each mass is that of one parabolic band with as many holes and the same conductivity or Seebeck coefficient.", "The values without an axis are for grains of all orientations side by side.", "While one sign of carrier conducts, the coefficient depends on how the relaxation time changes with energy, and not on its length. The second set of values has scattering in proportion to the density of states, which in doped crystals missed measurements by more, nearly always falling short, and sometimes had the wrong sign.", "Doping only moves the Fermi level in the static crystal's bands, which is crude at 10²¹ per cm³. Phonon drag and polarons are left out, and whether the crystal can be so doped or so heated isn't calculated.", "The remaining notes are on the crystal's structure and ground state.", "The gap in r²SCAN is typically 20 to 30% too narrow, by our tests."], "caution": "Some of these results are doubtful; see the notes after them.", "structure": {"cell": {"a": 4.22, "c": 8.446}, "sites": [["Be", "2a", 0, 0, 0], ["Al", "4d", 0, 0.5, 0.25], ["Si", "2b", 0, 0, 0.5], ["N", "8i", 0.2435, 0.2435, 0.3831]], "relaxed_in": "r²SCAN", "starting_structure": "a calculated one from the Alexandria database"}, "values": {"net_doping_per_cm3": [1e+18, 1e+19, 1e+20, 1e+21], "seebeck_coefficient_microvolt_per_K": {"300 K": [743, 544, 347, 160], "600 K": [823, 625, 427, 233], "900 K": [867, 669, 471, 274]}, "seebeck_coefficient_with_scattering_by_density_of_states_microvolt_per_K": {"300 K": [691, 493, 299, 128], "600 K": [779, 581, 383, 192], "900 K": [827, 629, 431, 236]}, "seebeck_coefficient_by_axis_microvolt_per_K": {"a": {"300 K": [742, 543, 346, 160], "600 K": [823, 625, 427, 232], "900 K": [866, 668, 469, 273]}, "c": {"300 K": [745, 547, 350, 160], "600 K": [824, 626, 428, 234], "900 K": [869, 671, 473, 277]}}, "conductivity_over_relaxation_time_1e18_per_ohm_m_s": {"300 K": [0.021, 0.21, 2.1, 20], "600 K": [0.019, 0.19, 1.9, 18], "900 K": [0.017, 0.17, 1.7, 17]}, "conductivity_over_relaxation_time_by_axis_1e18_per_ohm_m_s": {"a": {"300 K": [0.021, 0.21, 2.1, 20], "600 K": [0.019, 0.19, 1.9, 19], "900 K": [0.017, 0.17, 1.7, 17]}, "c": {"300 K": [0.02, 0.2, 2.0, 20], "600 K": [0.018, 0.18, 1.8, 18], "900 K": [0.017, 0.17, 1.7, 16]}}, "fermi_level_below_the_valence_band_top_eV": {"300 K": [-0.15, -0.09, -0.03, 0.04], "600 K": [-0.37, -0.25, -0.13, 0.0], "900 K": [-0.6, -0.42, -0.25, -0.06]}, "conductivity_mass_in_electron_masses": {"300 K": [1.4, 1.4, 1.4, 1.4], "600 K": [1.5, 1.5, 1.5, 1.5], "900 K": [1.7, 1.7, 1.7, 1.7]}, "seebeck_mass_in_electron_masses": {"300 K": [6.9, 6.9, 6.9, 6.7], "600 K": [6.4, 6.4, 6.4, 6.3], "900 K": [6.0, 6.0, 6.0, 5.9]}, "highest_power_factor_over_relaxation_time_1e10_W_per_m_K2_s": {"300 K": 51, "600 K": 100, "900 K": 120}, "doping_at_that_power_factor_per_cm3": {"300 K": 1e+21, "600 K": 1e+21, "900 K": 1e+21}, "seebeck_coefficient_at_that_power_factor_microvolt_per_K": {"300 K": 160, "600 K": 233, "900 K": 274}, "gap_of_these_bands_eV": 4.03}, "ground_state": {"method": "r²SCAN", "program": "dft", "energy_above_hull_meV_per_atom": 50, "magnetic_order": "none"}, "notes_on_the_results": {"notes": ["The bands have a gap of 4.03 eV, against a gap of 4.04 eV without spin–orbit coupling.", "Within 0.3 eV of their top, the valence bands have maxima at Γ (one valley, shared by 2 bands), at Γ (one valley, 0.04 eV lower) and at the zone-boundary point k = (0.5, 0.5, 0) (2 valleys, 0.27 eV lower). Here k is in the reciprocal axes of the conventional cell. Valleys with a barrier of under 15 meV between them count as one.", "The highest power factor is sought among the dopings of 10¹⁷ to 10²¹ per cm³ that give the coefficient the carriers' own sign, and leave the Fermi level within 0.5 eV of the gap. At 300, 600 and 900 K it is still rising at one of those limits."]}, "run_times": {"this_property": ["r²SCAN+SOC single point with band energies, 3 runs (8 atoms, 128 k-points): from 7 s (bands at 66 k-points) to 12 s (bands at 225 k-points) on 16 vCPUs (AMD EPYC), summing to 30 s.", "BoltzTraP2, band interpolation and Boltzmann transport (8 atoms, 14 bands, 477 irreducible k-points): 13 s on 4 vCPUs (Intel Xeon).", "BoltzTraP2, band interpolation and search for valleys (8 atoms, 14 bands, 477 irreducible k-points): 6 s on 4 vCPUs (Intel Xeon).", "Together these used 9.3 vCPU-minutes."]}}